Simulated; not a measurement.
{"formula": "Ti", "space_group": "P6_3/mmc", "property": "relaxed structure and ground state", "method": {"name": "HSEsol", "program": "dft", "in_general": "The crystal is relaxed with density functional theory in a plane-wave PAW code, using HSEsol, a hybrid of PBEsol with a quarter of exact exchange at short range, with spin. DFT starts from a learned potential's guess (PET-MAD or PET-OMat) where that lies near the starting structure, and from the starting structure too where the guess goes far. A few collinear magnetic orders are tried wherever a moment survives, and the relaxation keeps the starting symmetry unless such an order lowers it. All this is at 0 K, for perfectly ordered crystals, without zero-point energy, spin–orbit coupling, a Hubbard U or long-range dispersion forces. Here r²SCAN relaxes each crystal first and searches its magnetic orders. HSEsol then relaxes it again on a coarser k-mesh, and its energy is corrected to the usual mesh by the change that r²SCAN shows between the two. In HSE06, where we tested it, that leaves an error of about 2 meV per atom in an insulator, and up to 20 in a metal. Where both functionals give a crystal no moments and a gap of over 0.15 eV, and r²SCAN shows that the coarser mesh displaces its structure, that is corrected in the same way.", "caveats": ["HSEsol keeps HSE06's screening length, which HSE06's authors chose partly by its agreement with 13 solids' measured band gaps."]}, "notes": ["HSEsol began from r²SCAN's result, and ran on a coarser k-mesh. Its energy is corrected to the usual mesh by the change that r²SCAN shows between the two, which in a metal leaves it uncertain by 5 to 20 meV per atom."], "values": {"volume_Å3_per_atom": 16.72, "density_g_per_cm3": 4.75, "formation_energy_eV_per_atom": 0.027, "band_gap_eV": 0.0, "magnetic_order": "none"}, "structure": {"cell": {"a": 2.901, "c": 4.588}, "sites": [["Ti", "2c", "1/3", "2/3", 0.25]], "relaxed_in": "HSEsol", "starting_structure": "a measured one from the Crystallography Open Database", "before_relaxation": {"space_group": "P6_3/mmc", "cell": {"a": 2.95, "c": 4.686}, "sites": [["Ti", "2c", "1/3", "2/3", 0.25]]}}, "measured": ["Measured at an unlisted temperature: a = 2.950 Å and c = 4.686 Å (Acta Geologica Sinica 87, 1275, 2013; COD 9017383). The relaxed volume is 5.3% smaller."], "notes_on_the_results": {"notes": ["Relaxed Ti: space group P6_3/mmc, 2 atoms in the primitive cell, 16.72 Å³ per atom, 4.75 g/cm³", "Neighbours: Ti has 12 Ti (6 at 2.84 and 6 at 2.90 Å) [anticuboctahedron].", "Formation energy: 0.027 eV per atom, from ω-Ti (space group P6/mmm, ferrimagnetic in the lowest state that our search found in HSEsol, unlike the real metal; HSEsol puts this form 27 meV per atom lower than hcp Ti).", "Magnetism: no moments. No lower state with moments came from a search in r²SCAN, or from a start with high spins in HSEsol.", "r²SCAN had relaxed the crystal to 17.30 Å³ per atom.", "Band gap (HSEsol): none, so it is a metal."]}, "run_times": {"this_calculation": ["r²SCAN single point, 5 runs (2 atoms): from 3 s (1,764 k-points, light settings) to 8 s (7,935 k-points) on 4 vCPUs (Intel Xeon), summing to 25 s.", "r²SCAN relaxation, 2 runs (2 atoms): 5 s (3,179 k-points, 6 steps) and 10 s (7,406 k-points, 4 steps) on 4 vCPUs (Intel Xeon).", "HSEsol single point, 3 runs (2 atoms, 1,521 k-points): from 83 s (spin-polarised) to 2.6 min on 16 vCPUs, summing to 6.0 min.", "HSEsol relaxation (2 atoms, 1,521 k-points, 5 steps): 3.8 min on 16 vCPUs (Intel Xeon).", "Together these used 2.7 vCPU-hours."]}}